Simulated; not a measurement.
{"formula": "Ca2CoIrN2", "space_group": "Pmmm", "property": "magnetic moments under pressure", "method": {"name": "r²SCAN, from cells of slightly less and more volume with the shape and atoms relaxed, at 0 K", "program": "dft", "known_error": "In our tests of r²SCAN on three strongly magnetic metals, the net moment's fall with pressure was within 12% of the measured one in two of them, but three times too small in YFe₂, and in 29 crystals whose d ln m/d ln V was 1 or more, another meta-GGA found no magnetic order in half, and typically differed by a factor of two in the rest."}, "notes": ["The values leave out spin–orbit coupling.", "The remaining notes are on the crystal's structure and ground state.", "r²SCAN can give a metal moments that are too large, or that the real one lacks, and can choose the wrong order."], "caution": "The crystal's structure or ground state is in some doubt; see the notes after the results.", "structure": {"cell": {"a": 3.564, "b": 3.71, "c": 7.14}, "sites": [["Ca", "2q", 0, 0, 0.2455], ["Co", "1f", 0.5, 0.5, 0], ["Ir", "1h", 0.5, 0.5, 0.5], ["N", "1d", 0.5, 0, 0.5], ["N", "1e", 0, 0.5, 0]], "relaxed_in": "r²SCAN", "starting_structure": "a calculated one from the Open Quantum Materials Database"}, "values": {"log_moment_slope_with_log_volume": 0.59, "hydrostatic_bulk_modulus_GPa": 103}, "ground_state": {"method": "r²SCAN", "program": "dft", "energy_above_hull_meV_per_atom": 1, "magnetic_order": "antiferromagnetic"}, "notes_on_the_results": {"notes": ["With 2% less and more volume (steps of 0.02 in ln V), and the shape and atoms relaxed, in the same magnetic order, the pressure changes by +2.14 and −1.99 GPa, which is a bulk modulus of 103 GPa. Each 1% of volume changes a by 0.24%, b by 0.13% and c by 0.64%.", "The integral of the spin density's size, which is 0.33 μB per atom, changes by −1.22% when squeezed and by +1.13% when stretched, so d ln m/d ln V is 0.59.", "The remaining notes are on the crystal's structure and ground state.", "Without a U, r²SCAN may turn an insulating nitride with moments into a metal: in our tests HSE06 opened a gap of over 0.3 eV in 12 of 40 such metals.", "Spin–orbit coupling takes the ground state's density of states at the Fermi level from 0.21 to 0.16 per eV per atom."]}, "run_times": {"this_property": ["r²SCAN relaxation in a fixed cell, 6 runs (12 atoms, 512 k-points, spin-polarised): from 22 s (1 step) to 42 s (3 steps) on 16 vCPUs (AMD EPYC), summing to 3.1 min."]}}